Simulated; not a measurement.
{"formula": "AgSn4(PO4)6", "space_group": "P-1", "property": "band gap and magnetic moments under pressure", "method": {"name": "r²SCAN, from cells of slightly less and more volume with the shape and atoms relaxed, at 0 K", "program": "dft", "known_error": "In our tests of r²SCAN on nine mostly stiff crystals without moments, the gap's dE/d ln V was on average 1.0 eV from the measured one and its dE/dP 7 meV per GPa, though a soft crystal's error per GPa can be many times that, and those tests say nothing of a magnet's slopes."}, "notes": ["The slopes leave out spin–orbit coupling, which can change them.", "The remaining notes are on the crystal's structure and ground state.", "r²SCAN can choose the wrong magnetic order, or give one to a crystal that really has none."], "caution": "The crystal's structure or ground state is in some doubt; see the notes after the results.", "values": {"gap_slope_with_pressure_meV_per_GPa": 44.9, "gap_slope_with_log_volume_eV": -2.91, "least_direct_gap_slope_with_log_volume_eV": -2.93, "log_moment_slope_with_log_volume": null, "hydrostatic_bulk_modulus_GPa": 64.8}, "structure": {"cell": {"a": 8.413, "b": 8.475, "c": 8.829, "alpha": 89.48, "beta": 62.16, "gamma": 60.27}, "sites": [["Ag", "1a", 0, 0, 0], ["Sn", "2i", 0.291, 0.3584, 0.0609], ["Sn", "2i", 0.2961, 0.8535, 0.5603], ["P", "2i", 0.2135, 0.7537, 0.2342], ["P", "2i", 0.2165, 0.5375, 0.7507], ["P", "2i", 0.4981, 0.0374, 0.2497], ["O", "2i", 0.0006, 0.0987, 0.76], ["O", "2i", 0.0303, 0.5154, 0.8052], ["O", "2i", 0.1507, 0.7374, 0.7276], ["O", "2i", 0.1931, 0.8246, 0.4038], ["O", "2i", 0.2404, 0.5625, 0.2298], ["O", "2i", 0.2731, 0.524, 0.8941], ["O", "2i", 0.3322, 0.1769, 0.2081], ["O", "2i", 0.3396, 0.159, 0.886], ["O", "2i", 0.364, 0.8898, 0.7504], ["O", "2i", 0.369, 0.0289, 0.4385], ["O", "2i", 0.3864, 0.7551, 0.0663], ["O", "2i", 0.4101, 0.3872, 0.5724]], "relaxed_in": "r²SCAN", "starting_structure": "a guess, made by putting other elements into another crystal's structure, and relaxing or resizing it with learned potentials"}, "ground_state": {"method": "r²SCAN", "program": "dft", "energy_above_hull_meV_per_atom": 16, "band_gap_eV": 0.26, "band_gap_with_spin_orbit_eV": 0.27, "magnetic_order": "ferromagnetic", "kind_of_order_is_decided_in_this_method": false}, "notes_on_the_results": {"notes": ["With 1% less and more volume (steps of 0.01 in ln V), and the shape and atoms relaxed, in the same magnetic order, the pressure changes by +0.65 and −0.64 GPa, which is a bulk modulus of 64.8 GPa. Each 1% of volume changes a by 0.43%, b by 0.42% and c by 0.32%, and the angles too.", "The r²SCAN gap changes by +29 meV when squeezed and by −29 meV when stretched, so dE/d ln V is −2.91 eV and dE/dP is 44.9 meV per GPa.", "The least direct gap changes by +30 meV when squeezed and by −29 meV when stretched, so its dE/d ln V is −2.93 eV and its dE/dP is 45.2 meV per GPa.", "The moments are too weak for a slope, at 0.032 μB per atom. From the squeezed cell to the stretched one, the integral of the spin density's size is 0.032, 0.032 and 0.032 μB per atom.", "The remaining notes are on the crystal's structure and ground state.", "The crystal's relaxation began in space group R-3 with 35 atoms in the primitive cell, and didn't keep that symmetry.", "The magnetic order is undecided, since the lowest states are too close to rank with confidence. The spins lie 8.4 Å or more apart and hardly couple, so they would be paramagnetic at all but the lowest temperatures.", "Without a U, the gap in r²SCAN of a compound with moments on an open d shell can be several times too narrow."]}, "run_times": {"this_property": ["r²SCAN relaxation in a fixed cell, 11 runs (35 atoms, 100 k-points, spin-polarised): from 52 s (1 step) to 4.7 min (6 steps) on 16 vCPUs, summing to 25 min.", "r²SCAN single point with band energies, 2 runs (35 atoms, 100 k-points, bands at 199 k-points, spin-polarised): 85 to 88 s each on 16 vCPUs (AMD EPYC).", "Together these used 7.4 vCPU-hours."]}}